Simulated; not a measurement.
{"formula": "TaRuPt2", "space_group": "I4/mmm", "property": "magnetic ground state among collinear orders", "method": {"name": "r²SCAN", "program": "dft", "known_error": "On metals with no moment on V to Ni or in an f shell in our tests, it told rightly whether a magnet has a net moment or is an antiferromagnet in 4 of 7, gave moments to 7 of 18 that have no magnetic order, and made weak magnets' moments several times too large. Its competing phases and elements may have used any of our builds. Put on one zero, their energies agreed within 0.13 meV per atom in nine of ten, but about one magnetic run in fifty ended in another state."}, "notes": ["The moments are spins alone, and a site's is that within a sphere whose radius is about 0.4 of its atom's shortest bond.", "The values with spin–orbit coupling rest on a further run, with no atom moved and the spins started along c. All the others leave it out.", "The polarisation is averaged over about 0.1 eV.", "The magnetic orders were compared without spin–orbit coupling, which is strong on Ru, and can change which is lowest.", "r²SCAN can give a metal moments that are too large, or that the real one lacks, and can choose the wrong order."], "caution": "Some of these results are doubtful; see the notes after them.", "structure": {"cell": {"a": 3.869, "c": 8.137}, "sites": [["Ta", "2a", 0, 0, 0], ["Ru", "2b", 0, 0, 0.5], ["Pt", "4d", 0, 0.5, 0.25]], "relaxed_in": "r²SCAN", "starting_structure": "a calculated one from the Alexandria database"}, "values": {"magnetic_order": "ferromagnetic", "kind_of_order_is_decided_in_this_method": true, "net_moment_μB_per_formula_unit": 1.14, "magnetisation_T": 0.22, "site_moments_μB": {"Ta": -0.09, "Ru": 0.87, "Pt": 0.21}, "spin_polarisation_at_fermi_level_percent": 1, "with_spin_orbit": {"sizes_of_spin_moments_μB": {"Ru": 0.82, "Pt": 0.2}, "net_spin_moment_μB_per_formula_unit": 1.08}, "without_it_on_the_same_k_points": {"sizes_of_spin_moments_μB": {"Ru": 0.86, "Pt": 0.21}, "net_spin_moment_μB_per_formula_unit": 1.13}, "list_of_orders": [{"order": "parallel spins", "energy_meV_per_magnetic_atom": 0}, {"order": "spins opposed in 1/4 of the Ru–Ru pairs at 3.87 Å (0.7 μB on Ru)", "energy_meV_per_magnetic_atom": 41}, {"order": "spins opposed in half of the Ru–Ru pairs at 3.87 Å (0.3 μB on Ru)", "energy_meV_per_magnetic_atom": 56}, {"order": "spins opposed in all of the Ru–Ru pairs at 3.87 Å (0.2 μB on Ru)", "energy_meV_per_magnetic_atom": 56}]}, "ground_state": {"method": "r²SCAN", "program": "dft", "energy_above_hull_meV_per_atom": 79}, "notes_on_the_results": {"notes": ["By their coarse meshes of k-points, the list's energies can be several meV off.", "This is the lowest state found from six collinear starts. The list's distances and energies, per Ru, are from rougher runs with fewer k-points, on the structure relaxed from parallel spins. With the two compared states relaxed and with the full k-points, the best other state of short period (spins opposed in half of the pairs at 3.87 Å) lies 59 meV per Ru higher. An order that turns over less often, as with two layers up and two down, or unevenly, as with one spin in four, lies closer to parallel spins, at +41 meV per Ru in the rougher runs, but isn't counted as the best other state. The list leaves out the state without moments, which lies at +58."]}}